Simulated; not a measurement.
{"formula": "Ta5NbPt2", "space_group": "P-4m2", "property": "plasma frequency and Fermi velocity", "method": {"name": "r²SCAN", "program": "The DFT code and BoltzTraP2 26.3.1", "known_error": "In our tests on 28 metals, its plasma frequencies missed the measured ones by 13% in the median and were mostly too high, most of all in the magnets Fe and FeSn, at 1.7 and 2.6 times the measured."}, "notes": ["BoltzTraP2 interpolated the bands from 2366 irreducible k-points. The sums over the Fermi surface are at 300 K, without spin–orbit coupling. The plasma frequency is Drude's, unscreened. All electrons are taken to have one mean free path λ, which isn't calculated. Correlations that make electrons heavier are left out."], "values": {"plasma_frequency_eV": 2.93, "rms_fermi_velocity_1e5_m_per_s": 2.34, "resistivity_times_mean_free_path_1e-16_ohm_m2": 15.3, "lowest_plasma_frequency_eV": 2.87, "highest_plasma_frequency_eV": 3.04, "resistivity_times_mean_free_path_along_best_axis_1e-16_ohm_m2": 14.6, "resistivity_times_mean_free_path_along_worst_axis_1e-16_ohm_m2": 15.8}, "structure": {"cell": {"a": 5.175, "c": 5.145}, "sites": [["Ta", "1a", 0, 0, 0], ["Ta", "4k", 0.2508, 0.5, 0.2532], ["Nb", "1d", 0, 0, 0.5], ["Pt", "2g", 0, 0.5, 0.7577]], "relaxed_in": "r²SCAN", "starting_structure": "a calculated one from the Open Quantum Materials Database"}, "ground_state": {"method": "r²SCAN", "program": "dft", "energy_above_hull_meV_per_atom": 0, "magnetic_order": "none"}, "notes_on_the_results": {"notes": ["The plasma frequency is 2.87 eV in the ab plane and 3.04 along c, with a root mean square of 2.93. On their own k-mesh, these sums have 1.03 states per eV and atom at the Fermi level.", "The resistivity times λ is 15.8 × 10⁻¹⁶ Ω m² in the ab plane and 14.6 along c, with a harmonic mean of 15.3."]}, "run_times": {"this_property": ["r²SCAN single point with band energies, 2 runs (8 atoms, 320 k-points): 21 s (bands at 70 k-points) and 32 s (bands at 150 k-points) on 4 vCPUs (AMD EPYC).", "r²SCAN single point with band energies, 8 runs (8 atoms, 320 k-points): from 12 s (bands at 360 k-points) to 31 s (bands at 1,183 k-points) on 16 vCPUs (AMD EPYC), summing to 2.8 min.", "BoltzTraP2, band interpolation and Boltzmann transport, 5 runs (8 atoms, 6 bands): from 4 s (70 irreducible k-points) to 54 s (2,366 irreducible k-points) on 4 vCPUs (AMD EPYC), summing to 85 s.", "Together these used 54 vCPU-minutes."]}}